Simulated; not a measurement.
{"formula": "Cu2ZrIn", "space_group": "Fm-3m", "property": "core-level shift in X-ray photoemission", "of": {"line": "In 3d", "reference": "indium, in space group 139"}, "method": {"name": "r²SCAN without spin–orbit coupling, with a core electron lifted to the Fermi level on one atom in a supercell of 32 atoms, and the valence electrons relaxed (ΔSCF). Our own script subtracts the reference crystal's result", "program": "VASP 6.6.1", "known_error": "In our tests on 43 lines of metals it missed the measured shifts by 0.3 eV on average, and Pd's and Pt's in intermetallics were about 0.6 too high."}, "notes": ["A positive shift is a higher binding energy than the reference's. The initial-state part is from the level's depth in the ground state, and the screening part is positive where the hole is screened less well than in the reference. Satellites, vibrations and surfaces are left out.", "The level's depth is from the crystal's own cell, and the screening part from two runs of the supercell with the same settings, with the hole and without. There the hole's atom is a species of its own, and the others may have softer PAW files.", "The reference was calculated at its measured structure."], "structure": {"cell": {"a": 6.386}, "sites": [["Cu", "8c", 0.25, 0.25, 0.25], ["Zr", "4a", 0, 0, 0], ["In", "4b", 0.5, 0.5, 0.5]], "relaxed_in": "r²SCAN", "starting_structure": "a measured one from the Crystallography Open Database"}, "values": {"binding_energy_from_the_fermi_level_eV": 443.95, "binding_energy_shift_eV": 0.05, "initial_state_part_eV": -0.05, "screening_part_eV": 0.1, "counted_from": "the Fermi level", "reference_counted_from": "the Fermi level"}, "ground_state": {"method": "r²SCAN", "program": "our DFT code", "energy_above_hull_meV_per_atom": 0, "magnetic_order": "none"}, "run_times": {"this_property": ["VASP, r²SCAN ground state with its core levels, 2 runs: 33 s (4 atoms, 15×15×15 k-mesh) and 42 s (1 atom, 20×20×20 k-mesh) on 16 vCPUs.", "VASP, r²SCAN ΔSCF core-level binding energy from a ground state and a core-hole run, 2 runs: 4.8 min (32 atoms, 4×4×4 k-mesh) and 4.8 min (27 atoms, 75 k-points) on 16 vCPUs (AMD EPYC).", "Together these used 2.9 vCPU-hours.", "Its runs, timed or not, include those on its reference."]}}